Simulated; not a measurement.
{"formula": "FeScO3", "space_group": "Pnma", "property": "effective masses", "method": {"name": "r²SCAN+U without spin–orbit coupling or phonons, as the bare bands' conductivity masses, averaged over each edge's carriers at 300 K", "program": "The DFT code and BoltzTraP2 26.3.1"}, "notes": ["A carrier's mass is the harmonic mean over directions.", "The distance to the next band is the least at one k-point, among the states within 0.1 eV of the edge.", "The moments are held in their order, which a real crystal may have lost at 300 K. Another order, even of nearly the same energy, can halve or double a heavy mass.", "Values are capped at 50 mₑ. A heavier mass is only rough, and the interpolation's noise can make it far too light.", "These masses can depend strongly on the U, and with the same U two codes differed by a quarter in one of our tests. Real carriers in such a crystal may hop as small polarons, which are left out.", "Coordinates of k are in the reciprocal axes of the conventional cell.", "The remaining notes are on the crystal's structure and ground state.", "Another structure of this formula, one from the Materials Project in space group P6_3cm, lies 26 meV per atom below the crystal.", "In our tests on oxides, the gap in r²SCAN with a U missed measured ones by 0.5 eV on average, and was about as often too wide as too narrow.", "r²SCAN+U can choose the wrong magnetic order, or give one to a crystal that really has none."], "caution": "Some of these results are doubtful; see the notes after them.", "values": {"electron_mass_mₑ": 3.4, "electron_masses_by_direction_mₑ": {"along a": 2.2, "along c": 4.1, "along b": 5.4}, "electron_density_of_states_mass_mₑ": 3.0, "effective_density_of_conduction_states_at_300_K_per_cm3": 1.3e+20, "conduction_bottom_at": "zone-boundary point k = (0, 0.5, 0.5)", "distance_to_the_next_conduction_band_of_its_spin_eV": 0.05, "hole_mass_mₑ": 1.7, "hole_masses_by_direction_mₑ": {"along a": 1.1, "along c": 1.2, "along b": "over 50"}, "hole_density_of_states_mass_mₑ": 4.4, "effective_density_of_valence_states_at_300_K_per_cm3": 2.3e+20, "valence_top_at": "zone-boundary point k = (0, 0.5, 0.5)", "distance_to_the_next_valence_band_of_its_spin_eV": 0.0}, "structure": {"cell": {"a": 5.382, "b": 7.591, "c": 5.047}, "sites": [["Fe", "4a", 0, 0, 0], ["Sc", "4c", 0.0694, 0.25, 0.4735], ["O", "4c", 0.4345, 0.25, 0.6452], ["O", "8d", 0.1911, 0.5746, 0.687]], "relaxed_in": "r²SCAN+U (U = 2.5 eV on Fe)", "starting_structure": "a calculated one from the Materials Project"}, "ground_state": {"method": "r²SCAN+U", "program": "dft", "energy_above_hull_meV_per_atom": 49, "magnetic_order": "antiferromagnetic"}, "notes_on_the_results": {"notes": ["Holes, whose edge lies at the zone-boundary point k = (0, 0.5, 0.5): 1.06 mₑ along a, 1.19 along c and 150 along b, with a harmonic mean of 1.67. Their density-of-states mass, with all bands and valleys, is 4.38 mₑ. At the edge's own wavevector, the next band of its spin lies 0.01 eV lower. Among the states within 0.1 eV of the edge, that vertical distance falls to zero."], "on_the_method": {"known_error": "We have no test on magnets or on bands as narrow as its electrons', whose masses depend strongly on the functional and the U, and whose real carriers often hop as small polarons."}}, "run_times": {"this_property": ["r²SCAN+U single point with band energies, 5 runs (20 atoms, 200 k-points, spin-polarised): from 26 s (bands at 78 k-points) to 48 s (bands at 255 k-points) on 16 vCPUs (AMD EPYC), summing to 3.2 min.", "BoltzTraP2, band interpolation and Boltzmann transport (20 atoms, 20 bands, 586 irreducible k-points): 13 s on 4 vCPUs (AMD EPYC).", "Together these used 52 vCPU-minutes."]}}